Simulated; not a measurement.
{"title": "On β-ZrF₄(100) with one added ZrF₄ unit, one Zr atom takes 1 acnac in exchange for the surface's halide", "sort": "ligand exchange", "process": "A model of a step in thermal atomic layer etching. Materials and reagents are varied systematically, so this pair needn't be a known or workable etch.", "surface": "β-ZrF₄(100) with one added ZrF₄ unit. The reacting atom is the added Zr. As prepared it has 6 F as neighbours, of which 2 F are terminal. But the starting surface here is a rebuilt form that a search found, 0.06 eV below the prepared one in r²SCAN+rVV10, in which the Zr atom has 6 F as neighbours.", "notation": "Each energy is that of its equation's right side less the left, so it's negative where energy is released. What isn't in square brackets is a gas. acnac is 4-iminopent-2-en-2-olate.", "series": [{"series": "On fluorides and fluorinated surfaces, a metal atom takes 1 acnac in exchange for the surface's halide", "what_changes": "the surface", "here": "β-ZrF₄(100) with one added ZrF₄ unit"}, {"series": "On β-ZrF₄(100) with one added ZrF₄ unit, one Zr atom takes 1 of an anionic ligand in exchange for the surface's halide", "what_changes": "the ligand", "here": "acnac"}, {"series": "On β-ZrF₄(100) with one added ZrF₄ unit, one Zr atom takes one acnac after another", "what_changes": "their number", "here": 1}], "method": {"slab": "The slab was cut from the crystal, at r²SCAN+rVV10's lattice, as a stoichiometric and nonpolar one whose ending the learned potential PET-MAD chose. Both its sides were relaxed in r²SCAN+rVV10 before its lowest atoms were held. One formula unit was then put on top, in the lowest place that the potential found, as a model of a rough surface. A search with that potential then led to a lower form of its top, which DFT confirmed and relaxed. For this record DFT relaxed all but the 54 held atoms of the slab's 165 (Zr₃₃F₁₃₂), in a periodic cell of 12.59 by 12.59 Å at 75° (1.54 nm²) that is 35 Å high.", "dft": "Plane-wave PAW DFT in our DFT code, with a cutoff of 570 eV (around which the plane waves fade out), the Γ point alone, Gaussian smearing of 0.02 eV and a dipole correction. Each gas is one molecule in a box, at the same cutoff. Structures were converged on r²SCAN+rVV10's own forces, to 0.03 eV/Å unless a doubt says otherwise, by our optimiser, in which a learned potential only chooses the next point. Each energy is then a single point with a search for lower electronic states, magnetic ones included. The values in HSE06-D3(BJ), rev-vdW-DF2, RPBE and ωB97M-V are such single points on r²SCAN+rVV10's structures, and not those methods' own minima or saddles. RPBE has no dispersion term, so can put a state that dispersion binds, as it does a large adsorbed molecule, far too high.", "search": "Each changed surface was searched with the potential PET-MAD-S 1.6, learned from r²SCAN without spin, with D3(BJ) added, in 144 to 480 relaxations from random starts, short hot dynamics, ligands placed anew and hops of anions. Only forms in which every ligand is whole and bonded to the reacting atom, and no other metal atom has moved by over 1.6 Å, were counted. Those counts include a deeper search, from new starts and with more moves of anions, for the surface without its Zr atom and 4 F. The vacancy was also searched without the limit on moves, which gained 0.1 eV at most. More starts were then made from these states' forms and their relatives' (with other ligands, or more or fewer, on this slab or a like one), and most were first relaxed and ranked with a second learned potential. Such a start led DFT to the given form of [the starting surface] and [the surface with 1 acnac on its Zr atom and 1 F fewer]. This record's counts and times leave out that ranking, and the starts that weren't kept. Molecules' shapes and spins were searched with the learned potential OrbMol-v2. DFT relaxed the lowest one or few of each, and its own lowest is given. A lower form may exist.", "crystal": "The bulk crystal is ZrF₄ in the space group C2/c, relaxed in r²SCAN+rVV10, with a 3×3×4 mesh of k-points."}, "known_errors": ["This sort missed our check against the temperatures at which chlorosilanes and TiCl₄ begin to etch fluoride powders, which tests only an order. Over 17 cases, the energy of an atom's whole removal from one flat face in r²SCAN+rVV10 put 28 of 38 like pairs (74%) in the measured order, where the mark was 75% and chance gives 50%. Those cases rest on seven slabs, and no other ligand or sort of surface was tested.", "A search with twice the effort and another seed led DFT to a form of one of the changed surfaces over 0.1 eV lower in 11 of 46 repeated cases (by up to 1.33 eV). Those repeats were made without any deeper search. On halides, slabs with 1.5 to 2.1 times the atoms changed 12 cases' energies by 0.076 eV on average (2.1% of their mean size), and by at most 0.22. VASP, on the same structures and where it found the same total moments, changed 26 cases' energies by 0.035 eV on average (1.3% of their mean size), and by at most 0.18. A finer k-mesh changed 24 cases' energies by 0.007 eV on average (0.2% of their mean size), and by at most 0.08.", "With two or more ligands on the atom, one search alone can miss a far lower form. ", "Molecules and crystals passed our check of the changes between like cases, against measured or tabulated enthalpies, which include the vibrations that these energies lack. r²SCAN+rVV10's mean errors, with their shares of the enthalpies' mean size, were 0.17 eV (5%) for 19 sublimations of halides, 0.10 eV (9%) for 13 gaseous dimers and adducts, 0.31 eV (33%) for 9 gas reactions that each exchange two to four F for Cl (half of it from InF₃ alone) and 0.33 eV (35%) for 4 reactions that form gaseous acetylacetonates. In the first two groups its values mostly lie above the enthalpies. On r²SCAN+rVV10's structures the four shares were 4, 8, 50 and 52% in HSE06-D3(BJ); 11, 10, 39 and 46% in rev-vdW-DF2; 43, 42, 41 and 53% in RPBE; 4, 5, 35 and 24% in ωB97M-V.", "Energies are electronic ones, extrapolated to no smearing, with no zero-point, thermal or entropy terms and no spin–orbit coupling. They hold for this slab and coverage, and the slab's size wasn't varied for this case.", "These are differences between minima. No barrier was calculated, nor any decomposition of the ligands, and each gas is the one written molecule, though some would condense or form larger ones."], "values": [{"quantity": "energy to take up the last ligand from its acid", "definition": "[the starting surface] + Hacnac → [the surface with 1 acnac on its Zr atom and 1 F fewer] + HF", "eV": {"r²SCAN+rVV10": -0.84, "HSE06-D3(BJ)": -1.21, "rev-vdW-DF2": -1.04, "RPBE": -1.25, "ωB97M-V": -0.9}, "agreement": "The 4 methods with dispersion agree on the sign, and span 0.37 eV, or 44% of r²SCAN+rVV10's value. RPBE, without dispersion, has the same sign as r²SCAN+rVV10."}, {"quantity": "energy for the atom to leave with its ligands", "definition": "[the surface with 1 acnac on its Zr atom and 1 F fewer] → [the surface without its Zr atom and 4 F] + ZrF₃(acnac)", "eV": {"r²SCAN+rVV10": 2.79, "HSE06-D3(BJ)": 2.58, "rev-vdW-DF2": 2.19, "RPBE": 0.57, "ωB97M-V": 2.82}, "agreement": "The 4 methods with dispersion agree on the sign, and span 0.63 eV, or 23% of r²SCAN+rVV10's value. RPBE, without dispersion, has the same sign as r²SCAN+rVV10."}, {"quantity": "energy for the atom to leave as its plain halide", "definition": "[the starting surface] → [the surface without its Zr atom and 4 F] + ZrF₄", "eV": {"r²SCAN+rVV10": 2.1, "HSE06-D3(BJ)": 1.54, "rev-vdW-DF2": 1.21, "RPBE": -0.87, "ωB97M-V": 2.12}, "agreement": "The 4 methods with dispersion agree on the sign, and span 0.91 eV, or 43% of r²SCAN+rVV10's value. RPBE, without dispersion, has the opposite sign to r²SCAN+rVV10."}, {"quantity": "energy of the whole removal from this site", "definition": "[the starting surface] + Hacnac → [the surface without its Zr atom and 4 F] + ZrF₃(acnac) + HF", "eV": {"r²SCAN+rVV10": 1.94, "HSE06-D3(BJ)": 1.37, "rev-vdW-DF2": 1.15, "RPBE": -0.68, "ωB97M-V": 1.92}, "agreement": "The 4 methods with dispersion agree on the sign, and span 0.79 eV, or 41% of r²SCAN+rVV10's value. RPBE, without dispersion, has the opposite sign to r²SCAN+rVV10."}, {"quantity": "energy of the whole removal from the bulk crystal", "definition": "[one Zr atom's share of the bulk crystal] + Hacnac → ZrF₃(acnac) + HF", "eV": {"r²SCAN+rVV10": 2.43, "HSE06-D3(BJ)": 2.12, "rev-vdW-DF2": 1.83, "RPBE": 0.57, "ωB97M-V": 2.42}, "agreement": "The 4 methods with dispersion agree on the sign, and span 0.60 eV, or 25% of r²SCAN+rVV10's value. RPBE, without dispersion, has the same sign as r²SCAN+rVV10."}], "notes": ["HSE06-D3(BJ), rev-vdW-DF2 and above all RPBE put the prepared surface below the rebuilt one, which shifts their values wherever only one side is rebuilt."], "states": {"about": "All of these are r²SCAN+rVV10's, unless a key names another method. An atom's number is its place in the cell, and a bonded neighbour is any atom within about 1.3 times the sum of the covalent radii. A slab's gap and edges are those of the whole thin slab at its k-points, surface states and underside included, so they aren't the material's own. Where a molecule has no bound empty level, its LUMO is a state of its box. The dipole is the whole cell's, and is positive where its positive end is on top. Numbers differ from state to state. Positions are those of the reacting atom, its ligands and their bonded neighbours, or of the atoms around a vacancy, with the vacuum along +z.", "each": [{"state": "the starting surface", "formula": "Zr₃₃F₁₃₂", "other_starts_relaxed_by_dft_lie_higher_by_eV": [0.06], "bonded_neighbours_Å": {"Zr161": "F164 1.88, F146 2.00, F165 2.04, F162 2.07, F141 2.07, F163 2.08"}, "bonds_that_tie_it_to_the_surface_Å": {"Zr161": [2.0, 2.04, 2.07, 2.07, 2.08]}, "bader_charges_e": {"Zr161": 2.88}, "gap_eV": {"r²SCAN+rVV10": 5.35, "HSE06-D3(BJ)": 6.89}, "band_edges_from_the_vacuum_eV": {"r²SCAN+rVV10": {"highest_filled": -10.2, "lowest_empty": -4.84}, "HSE06-D3(BJ)": {"highest_filled": -11.37, "lowest_empty": -4.48}}, "dipole_e_Å": 0.36, "positions_Å": "F141 9.02 8.54 17.37; F146 10.94 7.50 18.76; Zr161 9.47 8.69 19.39; F162 7.69 9.72 19.18; F163 10.50 10.39 18.79; F164 9.75 8.88 21.24; F165 8.31 7.00 19.41"}, {"state": "the surface with 1 acnac on its Zr atom and 1 F fewer", "formula": "Zr₃₃C₅H₈NOF₁₃₁", "other_starts_relaxed_by_dft_lie_higher_by_eV": [0.15, 0.25, 0.28, 0.67], "bonded_neighbours_Å": {"Zr160": "F163 1.89, F164 2.11, F141 2.15, F142 2.16, O165 1.97, N171 2.17"}, "bonds_that_tie_it_to_the_surface_Å": {"Zr160": [2.11, 2.15, 2.16]}, "ligands'_bonds_to_metal_atoms_Å": ["acnac: O165–Zr160 1.97, N171–Zr160 2.17"], "rise_from_its_starting_place_Å": 1.21, "bader_charges_e": {"Zr160": 2.76, "O165": -1.23, "N171": -1.34, "sum over the ligands": -0.42}, "gap_eV": {"r²SCAN+rVV10": 2.63, "HSE06-D3(BJ)": 3.47}, "band_edges_from_the_vacuum_eV": {"r²SCAN+rVV10": {"highest_filled": -6.76, "lowest_empty": -4.13}, "HSE06-D3(BJ)": {"highest_filled": -7.25, "lowest_empty": -3.78}}, "dipole_e_Å": 0.97, "positions_Å": "F141 8.07 9.59 18.59; F142 6.08 9.38 19.91; Zr160 8.04 8.81 20.60; F163 7.32 7.89 22.09; F164 8.17 7.05 19.45; O165 8.48 10.57 21.39; C166 9.50 11.30 21.78; C167 9.18 12.69 22.16; C168 10.76 10.76 21.80; C169 11.09 9.48 21.29; C170 12.54 9.11 21.30; N171 10.20 8.64 20.79; H172 8.40 12.70 22.92; H173 10.06 13.23 22.51; H174 8.77 13.20 21.28; H175 11.57 11.39 22.13; H176 12.98 9.36 22.26; H177 12.69 8.06 21.08; H178 13.05 9.72 20.55; H179 10.65 7.81 20.42"}, {"state": "Hacnac", "formula": "C₅H₉NO", "bonded_neighbours_Å": {"H1": "N8 1.02"}, "bader_charges_e": {"H1": 0.51, "O2": -1.21, "N8": -1.28}}, {"state": "HF", "formula": "HF", "bonded_neighbours_Å": {"H1": "F2 0.92"}, "bader_charges_e": {"H1": 0.72, "F2": -0.72}}, {"state": "the surface without its Zr atom and 4 F", "formula": "Zr₃₂F₁₂₈", "other_starts_relaxed_by_dft_lie_higher_by_eV": [0.28], "bonded_neighbours_Å": {"F141": "Zr21 1.88", "F160": "Zr23 1.87", "Zr21": "F141 1.88, F142 1.91, F114 2.12, F111 2.14, F127 2.17, F110 2.21, F128 2.25", "Zr30": "F147 1.87, F128 2.02, F117 2.04, F134 2.04, F139 2.05, F109 2.12", "Zr26": "F148 1.87, F118 2.07, F122 2.08, F120 2.08, F125 2.10, F126 2.15, F121 2.20", "Zr22": "8 F at 2.07 to 2.14"}, "gap_eV": {"r²SCAN+rVV10": 5.56, "HSE06-D3(BJ)": 7.06}, "dipole_e_Å": 0.02, "positions_Å": "Zr21 5.99 9.62 17.95; Zr22 8.85 8.41 15.14; Zr26 12.36 7.21 17.04; Zr30 7.30 5.73 17.91; F141 6.92 10.15 19.50; F160 11.33 11.30 18.92"}, {"state": "ZrF₃(acnac)", "formula": "ZrC₅H₈NOF₃", "bonded_neighbours_Å": {"Zr1": "F4 1.91, F2 1.91, F3 1.93, O5 2.09, N11 2.22"}, "bader_charges_e": {"Zr1": 2.73, "F2": -0.71, "F3": -0.72, "F4": -0.71, "O5": -1.26, "N11": -1.32}, "homo_lumo_gap_eV": {"r²SCAN+rVV10": 3.71, "HSE06-D3(BJ)": 4.5}, "positions_Å": "Zr1 11.29 8.91 9.25; F2 11.45 10.04 10.79; F3 11.56 7.18 10.08; F4 12.77 8.93 8.04; O5 10.20 10.33 8.17; C6 9.07 10.48 7.56; C7 8.86 11.82 6.93; C8 8.12 9.48 7.51; C9 8.30 8.21 8.09; C10 7.20 7.21 7.92; N11 9.38 7.87 8.76; H12 9.65 12.01 6.21; H13 7.89 11.89 6.44; H14 8.93 12.59 7.70; H15 7.20 9.68 6.98; H16 7.28 6.75 6.93; H17 7.26 6.42 8.66; H18 6.22 7.68 7.98; H19 9.34 6.92 9.11"}, {"state": "ZrF₄", "formula": "ZrF₄", "bonded_neighbours_Å": {"Zr1": "F5 1.90, F3 1.90, F2 1.90, F4 1.90"}, "bader_charges_e": {"Zr1": 2.75, "F5": -0.69}}]}, "run_times": ["r²SCAN+rVV10 relaxation in our DFT code, with the learned potential PET-MAD choosing the steps, 11 runs (160 to 179 atoms): 61 to 472 s each on 16 vCPUs (AMD EPYC, AMD EPYC 9755, Intel Xeon, Intel Xeon 6975P-C).", "r²SCAN+rVV10 single point in our DFT code, with a search for lower electronic states, 11 runs (160 to 179 atoms): 142 to 1,083 s each on 16 vCPUs (AMD EPYC, AMD EPYC 9755, Intel Xeon, Intel Xeon Platinum 8259CL, Intel Xeon Platinum 8488C).", "search for low forms with the learned potential PET-MAD and D3(BJ), 5 runs (160 to 179 atoms): 2,609 to 4,687 s each on 16 vCPUs (AMD EPYC, Intel Xeon).", "search for low forms with the learned potential PET-MAD and D3(BJ) (165 atoms): 3,458 s on 32 vCPUs (AMD EPYC).", "rev-vdW-DF2 single point in our DFT code, with a search for lower electronic states, 4 runs (160 to 179 atoms): 96 to 198 s each on 16 vCPUs (AMD EPYC, AMD EPYC 9755).", "RPBE single point in our DFT code, with a search for lower electronic states, 4 runs (160 to 179 atoms): 77 to 158 s each on 16 vCPUs (AMD EPYC, AMD EPYC 9755).", "HSE06-D3(BJ) single point in our DFT code, with a search for lower electronic states, 2 runs (165 to 179 atoms): 23 to 31 s each on one H100.", "ωB97M-V single point in our DFT code, with a search for lower electronic states, 2 runs (165 to 179 atoms): 79 to 90 s each on one H100.", "search for a molecule's low forms with the learned potential OrbMol-v2, 4 runs (2 to 19 atoms): 13 to 83 s each on 8 vCPUs (AMD EPYC, Intel Xeon).", "r²SCAN+rVV10 relaxation of a molecule in our DFT code, with the learned potential OrbMol-v2 choosing the steps, 4 runs (2 to 19 atoms): 12 to 53 s each on 16 vCPUs (AMD EPYC, Intel Xeon).", "r²SCAN+rVV10 single point of a molecule in our DFT code, with a search for lower electronic states, 3 runs (2 to 16 atoms): 32 to 53 s each on 8 vCPUs (AMD EPYC).", "rev-vdW-DF2 single point of a molecule in our DFT code, with a search for lower electronic states, 3 runs (2 to 16 atoms): 18 to 33 s each on 8 vCPUs (AMD EPYC).", "RPBE single point of a molecule in our DFT code, with a search for lower electronic states, 3 runs (2 to 16 atoms): 9 to 18 s each on 8 vCPUs (AMD EPYC).", "HSE06-D3(BJ) single point of a molecule in our DFT code, with a search for lower electronic states, 2 runs (5 to 16 atoms): 12 to 19 s each on one H200.", "ωB97M-V single point of a molecule in our DFT code, with a search for lower electronic states, 2 runs (5 to 16 atoms): 14 to 20 s each on one H200.", "HSE06-D3(BJ) single point of a molecule in our DFT code, with a search for lower electronic states (2 atoms): 19 s on 8 vCPUs (AMD EPYC).", "ωB97M-V single point of a molecule in our DFT code, with a search for lower electronic states (2 atoms): 66 s on 8 vCPUs (AMD EPYC).", "HSE06-D3(BJ) single point in our DFT code, with a search for lower electronic states, 2 runs (160 atoms): 21 to 22 s each on one H200.", "ωB97M-V single point in our DFT code, with a search for lower electronic states, 2 runs (160 atoms): 59 to 61 s each on one H200.", "r²SCAN+rVV10 single point of a molecule in our DFT code, with a search for lower electronic states (19 atoms): 153 s on 16 vCPUs (Intel Xeon).", "rev-vdW-DF2 single point of a molecule in our DFT code, with a search for lower electronic states (19 atoms): 33 s on 16 vCPUs (AMD EPYC).", "RPBE single point of a molecule in our DFT code, with a search for lower electronic states (19 atoms): 42 s on 16 vCPUs (Intel Xeon).", "HSE06-D3(BJ) single point of a molecule in our DFT code, with a search for lower electronic states (19 atoms): 73 s on 16 vCPUs (Intel Xeon 6975P-C).", "ωB97M-V single point of a molecule in our DFT code, with a search for lower electronic states (19 atoms): 379 s on 16 vCPUs (Intel Xeon 6975P-C).", "r²SCAN+rVV10 single point of the bulk crystal in our DFT code, with a search for lower electronic states (30 atoms): 18 s on 16 vCPUs (AMD EPYC).", "rev-vdW-DF2 single point of the bulk crystal in our DFT code, with a search for lower electronic states (30 atoms): 11 s on 16 vCPUs (AMD EPYC).", "RPBE single point of the bulk crystal in our DFT code, with a search for lower electronic states (30 atoms): 10 s on 16 vCPUs (AMD EPYC).", "HSE06-D3(BJ) single point of the bulk crystal in our DFT code, with a search for lower electronic states (30 atoms): 23 s on one H200.", "ωB97M-V single point of the bulk crystal in our DFT code, with a search for lower electronic states (30 atoms): 36 s on one H200."]}